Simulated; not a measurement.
{"formula": "PrCrTeO6", "space_group": "P-31c", "property": "orbital make-up of the electronic states", "method": {"name": "r²SCAN+U (U = 1 eV on Cr), with Löwdin's projections of the states", "program": "our DFT code", "known_error": "In our tests on eleven compounds of Cr to Ni, VASP's U, which acts on other orbitals than our DFT code's, gave the d states 1 to 9 points more of the valence edge, in one made the lowest empty state another band's, and moved the d states' centre up by up to 0.4 eV and the anion's p down by up to 0.6 in the five where those were compared, while another choice of orbitals often changes a share by 10 to 60% of itself."}, "notes": ["Our DFT code projects the states on free atoms' orbitals, made orthogonal by Löwdin's method, and our own script averages over energy, so counts and shares are approximate.", "A shell's centre is the mean energy of the middle 80% of its filled states, over all its element's atoms, and its marks are the means around their 10% and 90% points. Its count includes its share of the bonds, so a formally empty shell has one too.", "What a shell has below the lowest energy that is counted, as in the 2s bands of N, O and F, is left out, so its count can be short.", "Energies are from the valence-band top, and states are counted down to −12 eV, or −17 for Te 5s. A shell may have gaps between its marks, so its centre is a mean and needn't be a level. Weight in a distant band can pull a mark far out, and the centre too.", "The U lowers the filled states of the shell that it acts on and raises the empty ones, so these figures depend on its size.", "The shares of the highest filled and the lowest empty state are means over any states that are degenerate with them. Those within 0.3 eV can differ, since a flatter band nearby can outweigh that state.", "The rest of the states lies in shells that aren't named, such as most elements' outer s, or in no orbital, as between the atoms. Most metals' empty p shells aren't projected on, so their neighbours' counts and shares take in part of that weight.", "The d shell of Pr is wide enough to take in part of the neighbours' states, so its weight in the filled states can be too high.", "These states are calculated without spin–orbit coupling, which would split Te 5p.", "The remaining notes are on the crystal's structure and ground state.", "Pr is calculated as trivalent, with its 4f electrons held in the core, so their moment and levels are left out. Its PAW file is pslibrary's, regenerated with an added f projector that was set by agreement with VASP.", "Pr's filled 4f level can really lie above the anions' bands, and narrow the gap greatly.", "In our tests on oxides, the gap in r²SCAN with a U missed measured ones by 0.5 eV on average, and was about as often too wide as too narrow.", "The ground state's values with spin–orbit coupling are our DFT code's without it, plus the changes that VASP finds in r²SCAN+U, since our DFT code can't add it with our PAW files that hold 4f electrons in the core.", "r²SCAN+U can choose the wrong magnetic order, or give one to a crystal that really has none."], "structure": {"cell": {"a": 5.167, "c": 10.298}, "sites": [["Pr", "2b", 0, 0, 0], ["Cr", "2c", "1/3", "2/3", 0.25], ["Te", "2d", "2/3", "1/3", 0.25], ["O", "12i", 0.0089, 0.3747, 0.6452]], "relaxed_in": "r²SCAN+U (U = 1 eV on Cr)", "starting_structure": "a calculated one from the Materials Project"}, "values": {"filled_shells": {"Pr 5d": {"electrons_per_atom": 1.0, "centre_eV": -3.7, "lower_mark_eV": -6.3, "upper_mark_eV": -1.7}, "Cr 3d": {"electrons_per_atom": 4.1, "centre_eV": -1.89, "lower_mark_eV": -5.0, "upper_mark_eV": -0.1}, "Te 5s": {"electrons_per_atom": 0.7, "centre_eV": -9.83, "lower_mark_eV": -10.0, "upper_mark_eV": -7.8}, "Te 5p": {"electrons_per_atom": 1.2, "centre_eV": -6.05, "lower_mark_eV": -6.4, "upper_mark_eV": -4.5}, "O 2p": {"electrons_per_atom": 5.0, "centre_eV": -3.15, "lower_mark_eV": -5.9, "upper_mark_eV": -1.5}}, "shares_within_0.3_eV_of_the_valence_band_top_percent": {"Cr 3d": 60, "O 2p": 35, "Pr 5d": 1, "Te 5p": 1, "Te 5s": 1, "the rest": 3}, "shares_within_0.3_eV_of_the_conduction_band_bottom_percent": {"O 2p": 31, "Te 5s": 26, "Cr 3d": 18, "Pr 5d": 15, "the rest": 10}, "shares_of_the_highest_filled_state_percent": {"Cr 3d": 56, "O 2p": 40, "Pr 5d": 1, "the rest": 2}, "shares_of_the_lowest_empty_state_percent": {"O 2p": 29, "Te 5s": 22, "Cr 3d": 12, "the rest": 36}}, "ground_state": {"method": "r²SCAN+U", "program": "our DFT code", "energy_above_hull_meV_per_atom": 0, "magnetic_order_without_4f_moments": "antiferromagnetic"}, "run_times": {"this_property": ["Our DFT code, r²SCAN+U single point with density of states (36 atoms, 45 k-points, 462-point k-mesh for the density of states, spin-polarised): 2.3 min on 16 vCPUs (AMD EPYC)."]}}